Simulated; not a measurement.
{"formula": "AlTa2O6", "space_group": "P4_2/mnm", "property": "Raman spectrum", "method": {"name": "harmonic modes at Γ, from force constants by displacements in r²SCAN", "program": "The DFT code, with our own scripts for the modes and their symmetries", "known_error": "In our tests on 11 magnets with a gap, ten of them with a U, half of 62 measured Raman lines were met within 1.2%, and nine in ten within 3.8%."}, "notes": ["Only a few kinds of bond are examined in naming a mode's motion, so it may also stretch others.", "Scattering by magnons is left out.", "The values leave out spin–orbit coupling.", "The remaining notes are on the crystal's structure and ground state.", "r²SCAN can choose the wrong magnetic order, or give one to a crystal that really has none."], "caution": "The crystal's structure or ground state is in some doubt; see the notes after the results.", "structure": {"cell": {"a": 4.632, "c": 8.98}, "sites": [["Al", "2a", 0, 0, 0], ["Ta", "4e", 0, 0, 0.3392], ["O", "4f", 0.2859, 0.2859, 0], ["O", "8j", 0.3053, 0.3053, 0.3398]], "relaxed_in": "r²SCAN", "starting_structure": "a calculated one from the Alexandria database"}, "values": {"lines_allowed_by_symmetry": 16, "strongest_line_cm-1": null, "strongest_line_percent_of_area": null, "strongest_line_efficiency_1e-9_per_cm_per_sr": null, "total_efficiency_1e-9_per_cm_per_sr": null, "lines": [{"frequency_cm-1": 85, "symmetry": "Eg", "kinetic_energy_and_motion": "Ta 98%"}, {"frequency_cm-1": 157, "symmetry": "B1g", "kinetic_energy_and_motion": "O 100%"}, {"frequency_cm-1": 187, "symmetry": "Eg", "kinetic_energy_and_motion": "Ta 94%"}, {"frequency_cm-1": 210, "symmetry": "B2g", "kinetic_energy_and_motion": "Ta 91%"}, {"frequency_cm-1": 233, "symmetry": "A1g", "kinetic_energy_and_motion": "Ta 97%"}, {"frequency_cm-1": 307, "symmetry": "Eg", "kinetic_energy_and_motion": "O 96%"}, {"frequency_cm-1": 417, "symmetry": "B1g", "kinetic_energy_and_motion": "O 100%"}, {"frequency_cm-1": 428, "symmetry": "Eg", "kinetic_energy_and_motion": "O 98%; stretches Ta–O"}, {"frequency_cm-1": 452, "symmetry": "Eg", "kinetic_energy_and_motion": "O 98%; stretches Ta–O and Al–O"}, {"frequency_cm-1": 498, "symmetry": "A1g", "kinetic_energy_and_motion": "O 97%; stretches Ta–O and Al–O"}, {"frequency_cm-1": 528, "symmetry": "Eg", "kinetic_energy_and_motion": "O 99%; stretches Ta–O"}, {"frequency_cm-1": 554, "symmetry": "B2g", "kinetic_energy_and_motion": "O 97%; stretches Al–O and Ta–O"}, {"frequency_cm-1": 643, "symmetry": "A1g", "kinetic_energy_and_motion": "O 100%; stretches Ta–O"}, {"frequency_cm-1": 707, "symmetry": "B2g", "kinetic_energy_and_motion": "O 94%; stretches Ta–O"}, {"frequency_cm-1": 764, "symmetry": "A1g", "kinetic_energy_and_motion": "O 100%; stretches Ta–O and Al–O"}, {"frequency_cm-1": 834, "symmetry": "B2g", "kinetic_energy_and_motion": "O 100%; stretches Ta–O"}], "optical_modes_by_where_symmetry_allows_them": {"Raman": "4A1g + 2B1g + 4B2g + 6Eg", "infrared": "4A2u + 8Eu", "neither Raman nor infrared": "A1u + 2A2g + 5B1u + B2u"}}, "ground_state": {"method": "r²SCAN", "program": "dft", "energy_above_hull_meV_per_atom": 34, "magnetic_order": "antiferromagnetic"}, "notes_on_the_results": {"notes": ["The lines' areas aren't calculated. The DFT code gives a magnet's only in a GGA, and in PBEsol without a U this one has no gap, or almost none.", "A separate calculation of its harmonic spectrum, by frozen waves, found no imaginary mode at its own wavevectors.", "The remaining notes are on the crystal's structure and ground state.", "Where a spin is spread over several atoms, as here, the gap in r²SCAN was typically about half of HSE06's in our tests."]}, "run_times": {"this_property": ["r²SCAN finite-difference Γ-point phonons with their ground state (18 atoms, 192 k-points, spin-polarised): 5.4 min on 16 vCPUs (AMD EPYC).", "PBEsol single point (18 atoms, 75 k-points, spin-polarised): 12 s on 4 vCPUs (AMD EPYC).", "Together these used 87 vCPU-minutes."]}}